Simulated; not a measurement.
{"formula": "MgSnN2", "space_group": "Pna2_1", "property": "dielectric response", "method": {"name": "r²SCAN perturbation theory, at 0 K", "program": "dft", "known_error": "In our tests against measurements, in r²SCAN, electronic permittivities of main-group and closed-shell compounds were typically 4% too high (65 crystals), and static ones under 20 were 4% off (85, mostly measured at room temperature)."}, "notes": ["The indices and the reflectance, at normal incidence, hold well below the gap and above the vibrations, and the polarisability is by Clausius and Mossotti's relation. A single permittivity is a mean over directions, and the single index and the reflectance follow from the mean electronic permittivity. The principal indices are listed lowest first, and the birefringence is their spread.", "Tensors have x along a and y in the plane of a and b, and a Born tensor is that of the atom at its site's listed position, with a row for each direction of the field. An element's sites are numbered in the structure's order.", "The listed frequencies are harmonic, at Γ and transverse, with each degenerate set given once. Stability away from Γ wasn't calculated.", "The static permittivity is for a cell that keeps its shape, so it leaves out any part from a piezoelectric strain.", "The values leave out spin–orbit coupling.", "The remaining notes are on the crystal's structure and ground state.", "The gap in r²SCAN is typically 20 to 30% too narrow, by our tests."], "structure": {"cell": {"a": 5.913, "b": 6.878, "c": 5.477}, "sites": [["Mg", "4a", 0.0831, 0.1245, 0], ["Sn", "4a", 0.0834, 0.6257, 0.0029], ["N", "4a", 0.0788, 0.622, 0.3821], ["N", "4a", 0.0852, 0.1276, 0.3844]], "relaxed_in": "r²SCAN", "starting_structure": "a calculated one from the Materials Project"}, "values": {"static_permittivity": 9.56, "electronic_permittivity": 5.51, "ionic_permittivity": 4.04, "refractive_index": 2.35, "principal_refractive_indices": [2.304, 2.359, 2.38], "birefringence": 0.076, "reflectance_below_the_gap": 0.162, "electronic_polarisability_Å3_per_formula_unit": 7.99, "static_permittivity_tensor": [[9.4, 0, 0], [0, 8.84, 0], [0, 0, 10.4]], "electronic_permittivity_tensor": [[5.57, 0, 0], [0, 5.31, 0], [0, 0, 5.66]], "born_charges_e": [{"site": "Mg", "mean": 1.89, "tensor": [[1.79, 0.25, 0.06], [-0.1, 1.95, 0.17], [-0.13, -0.19, 1.94]]}, {"site": "Sn", "mean": 3.26, "tensor": [[3.33, -0.52, -0.09], [0.32, 3.04, -0.46], [0.25, 0.42, 3.41]]}, {"site": "N1", "mean": -2.56, "tensor": [[-2.21, 0.02, 0.09], [-0.28, -2.5, 0.28], [0.11, 0.29, -2.98]]}, {"site": "N2", "mean": -2.59, "tensor": [[-2.91, 0.21, -0.06], [0.39, -2.49, -0.09], [0.01, -0.08, -2.37]]}], "infrared_active_frequencies_cm-1": [112, 117, 168, 171, 173, 196, 227, 255, 264, 293, 297, 324, 336, 351, 360, 464, 477, 478, 487, 489, 497, 533, 543, 554, 555, 583, 588, 612, 626, 627, 628, 664, 668], "permittivity_that_each_adds": [0.0, 0.0, 0.0, 0.01, 0.01, 0.01, 0.01, 0.04, 0.03, 0.0, 0.03, 0.01, 0.03, 0.0, 0.0, 0.97, 0.02, 0.08, 0.0, 0.66, 0.27, 0.4, 0.27, 0.69, 0.0, 0.0, 0.02, 0.0, 0.1, 0.2, 0.14, 0.04, 0.0], "other_optical_frequencies_cm-1": [124, 129, 212, 244, 299, 346, 463, 504, 529, 576, 630, 671], "highest_polar_longitudinal_frequency_cm-1": 720}, "ground_state": {"method": "r²SCAN", "program": "dft", "energy_above_hull_meV_per_atom": 0, "magnetic_order": "none"}, "notes_on_the_results": {"notes": ["Of the 4.04 that the ions add to the mean permittivity, 0.97 comes from the vibration at 464 cm⁻¹ (kinetic energy 72% N and 26% Mg), 0.69 from that at 554 cm⁻¹ (87% N) and 0.66 from that at 489 cm⁻¹ (72% N and 27% Mg). The polar vibrations' mean frequency, weighted by what each adds and taken over inverse squares, is 501 cm⁻¹. That leaves out those under 264 cm⁻¹, which together add only 0.08.", "The lowest optical vibration's kinetic energy is 88% Sn, and the highest one's 95% N."]}, "run_times": {"this_property": ["r²SCAN DFPT Γ-point phonons, permittivity and Born charges with their ground state (16 atoms, 72 k-points, 1,440-point k-mesh for the field's response in a reduced basis): 13 min on 16 vCPUs (Intel Xeon)."]}}